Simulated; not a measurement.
{"series": "On fluorinated monoclinic HfO₂(-111), with 18.3 F per nm², AlCl(CH₃)₂ hands one Cl after another to one Hf atom", "what_changes": "the number that the atom has already", "about": "These values are gathered from the members' own records, and the series may have further members that aren't given here. A pair of members is compared in the methods that have both. The methods disagree on it if two put it in opposite orders, each by more than any stated margin, and it's otherwise too close to tell if one is within that margin. Signs are counted likewise. A percentage is null where the mean size is within the margin. Agreement between methods doesn't show that they're right.", "quantities": [{"quantity": "the barrier from the lowest earlier minimum on the surface to the saddle, in eV", "methods_and_checks": ["A model of a step in thermal atomic layer etching. Materials and reagents are varied systematically, so this pair needn't be a known or workable etch. A star marks what is bound to the surface. Each gas is the one written molecule, though some would condense or form dimers, as those of Al and Ga do strongly. Plane-wave PAW DFT on slabs in the DFT code, with no zero-point terms. A learned potential proposed the structures, r²SCAN+rVV10 converged them, and any other method is a single point on those. This sort missed our check against the temperatures at which chlorosilanes begin to exchange Cl for F on fluoride powders, which tests only an order. Over 14 cases, the path's highest point over the free reagent in r²SCAN+rVV10 put 16 of 22 like pairs (73%) in the measured order, where the mark was 75% and chance gives 50%. No other reagent or sort of surface was tested. Si(CH₃)₄, which doesn't react, lay above SiCl₄ on 5 of the 5 fluorides that have both values, where the mark was 5 of 6. No single step's measured barrier was found. RPBE has no dispersion term, so can put a state that dispersion binds, as it does a large adsorbed molecule, far too high. The methods' agreement is therefore also counted without it. A search with twice the effort and another seed led DFT to a highest saddle or a product over 0.1 eV lower in 8 of 28 repeated cases (by up to 1.19 eV), and to another sort of outcome in 3. On bare oxides alone, it found a lower one in 4 of 7. "], "members": [{"member": "0", "note": "F* + AlCl(CH₃)₂ → Cl* + AlF(CH₃)₂. Al goes to a bridging F that isn't bonded to that Hf atom. In r²SCAN+rVV10 this path's own products lie 0.8 eV above the saddle. In r²SCAN+rVV10 another proposed path, which the kept run didn't follow, has a saddle 0.6 eV lower. Once the gas had left, the ligand moved to another atom. It's on the prepared surface, which can rebuild to a lower form. Its own record lists a doubt. ", "r²SCAN+rVV10": 0.75, "HSE06-D3(BJ)": 0.86, "rev-vdW-DF2": 0.75, "RPBE": 0.92, "ωB97M-V": 0.71}, {"member": "1", "note": "F* + AlCl(CH₃)₂ → Cl* + AlF(CH₃)₂. Al goes to a bridging F that isn't bonded to that Hf atom. In r²SCAN+rVV10 this path's own products lie 0.7 eV above the saddle. In r²SCAN+rVV10 another proposed path, which wasn't followed, has a saddle 0.7 eV lower. Once the gas had left, the ligand moved to another atom. Its own record lists a doubt.", "r²SCAN+rVV10": 0.81, "HSE06-D3(BJ)": 0.88, "rev-vdW-DF2": 0.81, "RPBE": 1.05, "ωB97M-V": 0.76}, {"member": "2", "note": "F* + AlCl(CH₃)₂ → Cl* + AlF(CH₃)₂. Al goes to a bridging F of the same Hf atom. The forms with several ligands are from one search alone. Before this step the metal atom has already moved 2.8 Å from its site. A path with no barrier was found."}], "agreement": {"margin": 0.03, "all methods but RPBE": {"on_each_member's_sign": {"agree": 2, "disagree": 0}, "on_each_pair's_order": {"agree": 0, "disagree": 0, "too_close_to_tell": 1}}, "all methods": {"on_each_member's_sign": {"agree": 2, "disagree": 0}, "on_each_pair's_order": {"agree": 0, "disagree": 0, "too_close_to_tell": 1}}, "HSE06-D3(BJ) against r²SCAN+rVV10": {"on_each_member's_sign": {"agree": 2, "disagree": 0}, "on_each_pair's_order": {"agree": 0, "disagree": 0, "too_close_to_tell": 1}, "mean_difference": 0.09, "mean_absolute_difference_as_percent_of_the_mean_size": 11.5, "mean_absolute_difference_in_changes_between_members_as_percent_of_their_mean_size": 66.7}, "rev-vdW-DF2 against r²SCAN+rVV10": {"on_each_member's_sign": {"agree": 2, "disagree": 0}, "on_each_pair's_order": {"agree": 1, "disagree": 0}, "mean_difference": 0.0, "mean_absolute_difference_as_percent_of_the_mean_size": 0.0, "mean_absolute_difference_in_changes_between_members_as_percent_of_their_mean_size": 0.0}, "ωB97M-V against r²SCAN+rVV10": {"on_each_member's_sign": {"agree": 2, "disagree": 0}, "on_each_pair's_order": {"agree": 1, "disagree": 0}, "mean_difference": -0.045, "mean_absolute_difference_as_percent_of_the_mean_size": 5.8, "mean_absolute_difference_in_changes_between_members_as_percent_of_their_mean_size": 16.7}, "RPBE against r²SCAN+rVV10": {"on_each_member's_sign": {"agree": 2, "disagree": 0}, "on_each_pair's_order": {"agree": 1, "disagree": 0}, "mean_difference": 0.205, "mean_absolute_difference_as_percent_of_the_mean_size": 26.3, "mean_absolute_difference_in_changes_between_members_as_percent_of_their_mean_size": 116.7}}}, {"quantity": "the largest rise on the whole way from the reactants to the products, any desorption included, in eV", "methods_and_checks": ["A model of a step in thermal atomic layer etching. Materials and reagents are varied systematically, so this pair needn't be a known or workable etch. A star marks what is bound to the surface. Each gas is the one written molecule, though some would condense or form dimers, as those of Al and Ga do strongly. Plane-wave PAW DFT on slabs in the DFT code, with no zero-point terms. A learned potential proposed the structures, r²SCAN+rVV10 converged them, and any other method is a single point on those. This sort missed our check against the temperatures at which chlorosilanes begin to exchange Cl for F on fluoride powders, which tests only an order. Over 14 cases, the path's highest point over the free reagent in r²SCAN+rVV10 put 16 of 22 like pairs (73%) in the measured order, where the mark was 75% and chance gives 50%. No other reagent or sort of surface was tested. Si(CH₃)₄, which doesn't react, lay above SiCl₄ on 5 of the 5 fluorides that have both values, where the mark was 5 of 6. No single step's measured barrier was found. RPBE has no dispersion term, so can put a state that dispersion binds, as it does a large adsorbed molecule, far too high. The methods' agreement is therefore also counted without it. A search with twice the effort and another seed led DFT to a highest saddle or a product over 0.1 eV lower in 8 of 28 repeated cases (by up to 1.19 eV), and to another sort of outcome in 3. On bare oxides alone, it found a lower one in 4 of 7. "], "members": [{"member": "0", "note": "F* + AlCl(CH₃)₂ → Cl* + AlF(CH₃)₂. Al goes to a bridging F that isn't bonded to that Hf atom. In r²SCAN+rVV10 this path's own products lie 0.8 eV above the saddle. In r²SCAN+rVV10 another proposed path, which the kept run didn't follow, has a saddle 0.6 eV lower. Once the gas had left, the ligand moved to another atom. It's on the prepared surface, which can rebuild to a lower form. In r²SCAN+rVV10 it is the leaving molecule's desorption (with any later settling of the surface), after the exchange, from the most strongly bound state that a separate search found, into which no path was calculated. Along the path alone it's 1.59 eV. Its own record lists a doubt. ", "r²SCAN+rVV10": 1.85, "HSE06-D3(BJ)": 1.82, "rev-vdW-DF2": 1.46, "RPBE": 0.93, "ωB97M-V": 1.87}, {"member": "1", "note": "F* + AlCl(CH₃)₂ → Cl* + AlF(CH₃)₂. Al goes to a bridging F that isn't bonded to that Hf atom. In r²SCAN+rVV10 this path's own products lie 0.7 eV above the saddle. In r²SCAN+rVV10 another proposed path, which wasn't followed, has a saddle 0.7 eV lower. Once the gas had left, the ligand moved to another atom. It runs up to this path's own products, which may lie far above their lowest form. In r²SCAN+rVV10 it is the leaving molecule's desorption (with any later settling of the surface), after the exchange, from the most strongly bound state that a separate search found, into which no path was calculated. Along the path alone it's 1.55 eV. Its own record lists a doubt.", "r²SCAN+rVV10": 2.02, "HSE06-D3(BJ)": 2.03, "rev-vdW-DF2": 1.64, "RPBE": 1.05, "ωB97M-V": 2.03}, {"member": "2", "note": "F* + AlCl(CH₃)₂ → Cl* + AlF(CH₃)₂. Al goes to a bridging F of the same Hf atom. The forms with several ligands are from one search alone. Before this step the metal atom has already moved 2.8 Å from its site. A path with no barrier was found. The rise from the adsorbed complex is unknown."}], "agreement": {"margin": 0.03, "all methods but RPBE": {"on_each_member's_sign": {"agree": 2, "disagree": 0}, "on_each_pair's_order": {"agree": 1, "disagree": 0}}, "all methods": {"on_each_member's_sign": {"agree": 2, "disagree": 0}, "on_each_pair's_order": {"agree": 1, "disagree": 0}}, "HSE06-D3(BJ) against r²SCAN+rVV10": {"on_each_member's_sign": {"agree": 2, "disagree": 0}, "on_each_pair's_order": {"agree": 1, "disagree": 0}, "mean_difference": -0.01, "mean_absolute_difference_as_percent_of_the_mean_size": 1.0, "mean_absolute_difference_in_changes_between_members_as_percent_of_their_mean_size": 23.5}, "rev-vdW-DF2 against r²SCAN+rVV10": {"on_each_member's_sign": {"agree": 2, "disagree": 0}, "on_each_pair's_order": {"agree": 1, "disagree": 0}, "mean_difference": -0.385, "mean_absolute_difference_as_percent_of_the_mean_size": 19.9, "mean_absolute_difference_in_changes_between_members_as_percent_of_their_mean_size": 5.9}, "ωB97M-V against r²SCAN+rVV10": {"on_each_member's_sign": {"agree": 2, "disagree": 0}, "on_each_pair's_order": {"agree": 1, "disagree": 0}, "mean_difference": 0.015, "mean_absolute_difference_as_percent_of_the_mean_size": 0.8, "mean_absolute_difference_in_changes_between_members_as_percent_of_their_mean_size": 5.9}, "RPBE against r²SCAN+rVV10": {"on_each_member's_sign": {"agree": 2, "disagree": 0}, "on_each_pair's_order": {"agree": 1, "disagree": 0}, "mean_difference": -0.945, "mean_absolute_difference_as_percent_of_the_mean_size": 48.8, "mean_absolute_difference_in_changes_between_members_as_percent_of_their_mean_size": 29.4}}}, {"quantity": "the saddle's energy from the gas, in eV", "methods_and_checks": ["A model of a step in thermal atomic layer etching. Materials and reagents are varied systematically, so this pair needn't be a known or workable etch. A star marks what is bound to the surface. Each gas is the one written molecule, though some would condense or form dimers, as those of Al and Ga do strongly. Plane-wave PAW DFT on slabs in the DFT code, with no zero-point terms. A learned potential proposed the structures, r²SCAN+rVV10 converged them, and any other method is a single point on those. This sort missed our check against the temperatures at which chlorosilanes begin to exchange Cl for F on fluoride powders, which tests only an order. Over 14 cases, the path's highest point over the free reagent in r²SCAN+rVV10 put 16 of 22 like pairs (73%) in the measured order, where the mark was 75% and chance gives 50%. No other reagent or sort of surface was tested. Si(CH₃)₄, which doesn't react, lay above SiCl₄ on 5 of the 5 fluorides that have both values, where the mark was 5 of 6. No single step's measured barrier was found. RPBE has no dispersion term, so can put a state that dispersion binds, as it does a large adsorbed molecule, far too high. The methods' agreement is therefore also counted without it. A search with twice the effort and another seed led DFT to a highest saddle or a product over 0.1 eV lower in 8 of 28 repeated cases (by up to 1.19 eV), and to another sort of outcome in 3. On bare oxides alone, it found a lower one in 4 of 7. "], "members": [{"member": "0", "note": "F* + AlCl(CH₃)₂ → Cl* + AlF(CH₃)₂. Al goes to a bridging F that isn't bonded to that Hf atom. In r²SCAN+rVV10 this path's own products lie 0.8 eV above the saddle. In r²SCAN+rVV10 another proposed path, which the kept run didn't follow, has a saddle 0.6 eV lower. Once the gas had left, the ligand moved to another atom. It's on the prepared surface, which can rebuild to a lower form. Its own record lists a doubt. ", "r²SCAN+rVV10": -0.71, "HSE06-D3(BJ)": -0.72, "rev-vdW-DF2": -0.41, "RPBE": 0.93, "ωB97M-V": -0.79}, {"member": "1", "note": "F* + AlCl(CH₃)₂ → Cl* + AlF(CH₃)₂. Al goes to a bridging F that isn't bonded to that Hf atom. In r²SCAN+rVV10 this path's own products lie 0.7 eV above the saddle. In r²SCAN+rVV10 another proposed path, which wasn't followed, has a saddle 0.7 eV lower. Once the gas had left, the ligand moved to another atom. Its own record lists a doubt.", "r²SCAN+rVV10": -0.64, "HSE06-D3(BJ)": -0.65, "rev-vdW-DF2": -0.34, "RPBE": 1.02, "ωB97M-V": -0.72}, {"member": "2", "note": "F* + AlCl(CH₃)₂ → Cl* + AlF(CH₃)₂. Al goes to a bridging F of the same Hf atom. The forms with several ligands are from one search alone. Before this step the metal atom has already moved 2.8 Å from its site. A path with no barrier was found."}], "agreement": {"margin": 0.03, "all methods but RPBE": {"on_each_member's_sign": {"agree": 2, "disagree": 0}, "on_each_pair's_order": {"agree": 1, "disagree": 0}}, "all methods": {"on_each_member's_sign": {"agree": 0, "disagree": 2}, "on_each_pair's_order": {"agree": 1, "disagree": 0}}, "HSE06-D3(BJ) against r²SCAN+rVV10": {"on_each_member's_sign": {"agree": 2, "disagree": 0}, "on_each_pair's_order": {"agree": 1, "disagree": 0}, "mean_difference": -0.01, "mean_absolute_difference_as_percent_of_the_mean_size": 1.5, "mean_absolute_difference_in_changes_between_members_as_percent_of_their_mean_size": 0.0}, "rev-vdW-DF2 against r²SCAN+rVV10": {"on_each_member's_sign": {"agree": 2, "disagree": 0}, "on_each_pair's_order": {"agree": 1, "disagree": 0}, "mean_difference": 0.3, "mean_absolute_difference_as_percent_of_the_mean_size": 44.4, "mean_absolute_difference_in_changes_between_members_as_percent_of_their_mean_size": 0.0}, "ωB97M-V against r²SCAN+rVV10": {"on_each_member's_sign": {"agree": 2, "disagree": 0}, "on_each_pair's_order": {"agree": 1, "disagree": 0}, "mean_difference": -0.08, "mean_absolute_difference_as_percent_of_the_mean_size": 11.9, "mean_absolute_difference_in_changes_between_members_as_percent_of_their_mean_size": 0.0}, "RPBE against r²SCAN+rVV10": {"on_each_member's_sign": {"agree": 0, "disagree": 2}, "on_each_pair's_order": {"agree": 1, "disagree": 0}, "mean_difference": 1.65, "mean_absolute_difference_as_percent_of_the_mean_size": 244.4, "mean_absolute_difference_in_changes_between_members_as_percent_of_their_mean_size": 28.6}}}, {"quantity": "the adsorption energy, in eV", "methods_and_checks": ["A model of a step in thermal atomic layer etching. Materials and reagents are varied systematically, so this pair needn't be a known or workable etch. A star marks what is bound to the surface. Each gas is the one written molecule, though some would condense or form dimers, as those of Al and Ga do strongly. Plane-wave PAW DFT on slabs in the DFT code, with no zero-point terms. A learned potential proposed the structures, r²SCAN+rVV10 converged them, and any other method is a single point on those. This sort missed our check against the temperatures at which chlorosilanes begin to exchange Cl for F on fluoride powders, which tests only an order. Over 14 cases, the path's highest point over the free reagent in r²SCAN+rVV10 put 16 of 22 like pairs (73%) in the measured order, where the mark was 75% and chance gives 50%. No other reagent or sort of surface was tested. Si(CH₃)₄, which doesn't react, lay above SiCl₄ on 5 of the 5 fluorides that have both values, where the mark was 5 of 6. No single step's measured barrier was found. RPBE has no dispersion term, so can put a state that dispersion binds, as it does a large adsorbed molecule, far too high. The methods' agreement is therefore also counted without it. A search with twice the effort and another seed led DFT to a highest saddle or a product over 0.1 eV lower in 8 of 28 repeated cases (by up to 1.19 eV), and to another sort of outcome in 3. On bare oxides alone, it found a lower one in 4 of 7. "], "members": [{"member": "0", "note": "F* + AlCl(CH₃)₂ → Cl* + AlF(CH₃)₂. The gas is bound as an adduct, by its Al to the surface's F. Once the gas had left, the ligand moved to another atom. It's on the prepared surface, which can rebuild to a lower form. Its own record lists a doubt.", "r²SCAN+rVV10": -1.47, "HSE06-D3(BJ)": -1.58, "rev-vdW-DF2": -1.16, "RPBE": 0.01, "ωB97M-V": -1.5}, {"member": "1", "note": "F* + AlCl(CH₃)₂ → Cl* + AlF(CH₃)₂. The gas is bound as an adduct, by its Al to the surface's F. Once the gas had left, the ligand moved to another atom. Its own record lists a doubt.", "r²SCAN+rVV10": -1.45, "HSE06-D3(BJ)": -1.53, "rev-vdW-DF2": -1.15, "RPBE": -0.03, "ωB97M-V": -1.48}, {"member": "2", "note": "F* + AlCl(CH₃)₂ → Cl* + AlF(CH₃)₂. The gas is bound as an adduct, by its Al to the surface's F. The forms with several ligands are from one search alone. Before this step the metal atom has already moved 2.8 Å from its site. Its own record lists a doubt.", "r²SCAN+rVV10": -1.34, "HSE06-D3(BJ)": -1.39, "rev-vdW-DF2": -1.16, "RPBE": -0.33, "ωB97M-V": -1.32}], "agreement": {"margin": 0.03, "all methods but RPBE": {"on_each_member's_sign": {"agree": 3, "disagree": 0}, "on_each_pair's_order": {"agree": 0, "disagree": 0, "too_close_to_tell": 3}}, "all methods": {"on_each_member's_sign": {"agree": 1, "disagree": 0, "too_close_to_tell": 2}, "on_each_pair's_order": {"agree": 0, "disagree": 3}}, "HSE06-D3(BJ) against r²SCAN+rVV10": {"on_each_member's_sign": {"agree": 3, "disagree": 0}, "on_each_pair's_order": {"agree": 2, "disagree": 0, "too_close_to_tell": 1}, "mean_difference": -0.08, "mean_absolute_difference_as_percent_of_the_mean_size": 5.6, "mean_absolute_difference_in_changes_between_members_as_percent_of_their_mean_size": 46.2}, "rev-vdW-DF2 against r²SCAN+rVV10": {"on_each_member's_sign": {"agree": 3, "disagree": 0}, "on_each_pair's_order": {"agree": 0, "disagree": 0, "too_close_to_tell": 3}, "mean_difference": 0.263, "mean_absolute_difference_as_percent_of_the_mean_size": 18.5, "mean_absolute_difference_in_changes_between_members_as_percent_of_their_mean_size": 100.0}, "ωB97M-V against r²SCAN+rVV10": {"on_each_member's_sign": {"agree": 3, "disagree": 0}, "on_each_pair's_order": {"agree": 2, "disagree": 0, "too_close_to_tell": 1}, "mean_difference": -0.0133, "mean_absolute_difference_as_percent_of_the_mean_size": 1.9, "mean_absolute_difference_in_changes_between_members_as_percent_of_their_mean_size": 38.5}, "RPBE against r²SCAN+rVV10": {"on_each_member's_sign": {"agree": 1, "disagree": 0, "too_close_to_tell": 2}, "on_each_pair's_order": {"agree": 0, "disagree": 2, "too_close_to_tell": 1}, "mean_difference": 1.3, "mean_absolute_difference_as_percent_of_the_mean_size": 91.8, "mean_absolute_difference_in_changes_between_members_as_percent_of_their_mean_size": 361.5}}}, {"quantity": "the reaction energy, in eV", "methods_and_checks": ["A model of a step in thermal atomic layer etching. Materials and reagents are varied systematically, so this pair needn't be a known or workable etch. A star marks what is bound to the surface. Each gas is the one written molecule, though some would condense or form dimers, as those of Al and Ga do strongly. Plane-wave PAW DFT on slabs in the DFT code, with no zero-point terms. A learned potential proposed the structures, r²SCAN+rVV10 converged them, and any other method is a single point on those. This sort missed our check against the temperatures at which chlorosilanes begin to exchange Cl for F on fluoride powders, which tests only an order. Over 14 cases, the path's highest point over the free reagent in r²SCAN+rVV10 put 16 of 22 like pairs (73%) in the measured order, where the mark was 75% and chance gives 50%. No other reagent or sort of surface was tested. Si(CH₃)₄, which doesn't react, lay above SiCl₄ on 5 of the 5 fluorides that have both values, where the mark was 5 of 6. No single step's measured barrier was found. RPBE has no dispersion term, so can put a state that dispersion binds, as it does a large adsorbed molecule, far too high. The methods' agreement is therefore also counted without it. A search with twice the effort and another seed led DFT to a highest saddle or a product over 0.1 eV lower in 8 of 28 repeated cases (by up to 1.19 eV), and to another sort of outcome in 3. On bare oxides alone, it found a lower one in 4 of 7. "], "members": [{"member": "0", "note": "F* + AlCl(CH₃)₂ → Cl* + AlF(CH₃)₂. Once the gas had left, the ligand moved to another atom. It's on the prepared surface, which can rebuild to a lower form. Its own record lists a doubt. ", "r²SCAN+rVV10": 0.13, "HSE06-D3(BJ)": 0.01, "rev-vdW-DF2": 0.09, "RPBE": 0.25, "ωB97M-V": 0.11}, {"member": "1", "note": "F* + AlCl(CH₃)₂ → Cl* + AlF(CH₃)₂. Once the gas had left, the ligand moved to another atom. It's to the product of this one path. Its own record lists a doubt.", "r²SCAN+rVV10": 0.1, "HSE06-D3(BJ)": -0.01, "rev-vdW-DF2": 0.07, "RPBE": 0.24, "ωB97M-V": 0.09}, {"member": "2", "note": "F* + AlCl(CH₃)₂ → Cl* + AlF(CH₃)₂. The forms with several ligands are from one search alone. Before this step the metal atom has already moved 2.8 Å from its site. Its own record lists a doubt.", "r²SCAN+rVV10": -0.04, "HSE06-D3(BJ)": -0.11, "rev-vdW-DF2": -0.08, "RPBE": 0.09, "ωB97M-V": -0.06}], "agreement": {"margin": 0.03, "all methods but RPBE": {"on_each_member's_sign": {"agree": 1, "disagree": 0, "too_close_to_tell": 2}, "on_each_pair's_order": {"agree": 2, "disagree": 0, "too_close_to_tell": 1}}, "all methods": {"on_each_member's_sign": {"agree": 0, "disagree": 1, "too_close_to_tell": 2}, "on_each_pair's_order": {"agree": 2, "disagree": 0, "too_close_to_tell": 1}}, "HSE06-D3(BJ) against r²SCAN+rVV10": {"on_each_member's_sign": {"agree": 1, "disagree": 0, "too_close_to_tell": 2}, "on_each_pair's_order": {"agree": 2, "disagree": 0, "too_close_to_tell": 1}, "mean_difference": -0.1, "mean_absolute_difference_as_percent_of_the_mean_size": 111.1, "mean_absolute_difference_in_changes_between_members_as_percent_of_their_mean_size": 29.4}, "rev-vdW-DF2 against r²SCAN+rVV10": {"on_each_member's_sign": {"agree": 3, "disagree": 0}, "on_each_pair's_order": {"agree": 2, "disagree": 0, "too_close_to_tell": 1}, "mean_difference": -0.0367, "mean_absolute_difference_as_percent_of_the_mean_size": 40.7, "mean_absolute_difference_in_changes_between_members_as_percent_of_their_mean_size": 5.9}, "ωB97M-V against r²SCAN+rVV10": {"on_each_member's_sign": {"agree": 3, "disagree": 0}, "on_each_pair's_order": {"agree": 2, "disagree": 0, "too_close_to_tell": 1}, "mean_difference": -0.0167, "mean_absolute_difference_as_percent_of_the_mean_size": 18.5, "mean_absolute_difference_in_changes_between_members_as_percent_of_their_mean_size": 5.9}, "RPBE against r²SCAN+rVV10": {"on_each_member's_sign": {"agree": 2, "disagree": 1}, "on_each_pair's_order": {"agree": 2, "disagree": 0, "too_close_to_tell": 1}, "mean_difference": 0.13, "mean_absolute_difference_as_percent_of_the_mean_size": 144.4, "mean_absolute_difference_in_changes_between_members_as_percent_of_their_mean_size": 11.8}}}]}